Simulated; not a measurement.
{"formula": "MnCoRhSb", "space_group": "F-43m", "property": "optical response and colour of a metal", "method": {"name": "r²SCAN", "program": "dft", "known_error": "In our tests on 21 metals, its reflectance near 633 nm missed the measured one by 4 percentage points in the median, but by 19 to 28 in copper, TiN and AuAl₂, and in an earlier test by 38 in VN."}, "notes": ["The spectrum is that of independent particles, without local fields or spin–orbit coupling. The free electrons' damping isn't calculated, but taken as 0.1 eV. The transitions between bands are smeared by 0.1 eV, and their lifetimes, which would smooth peaks and dips, are left out.", "A reflectance is a flat surface's at normal incidence, and the colour is that of its mirror reflection in daylight. They and ε are means over polarisations. The film is free-standing and has that mean ε, and the sunlight is AM1.5G. The sphere is far smaller than the wavelength, and a value for a range is a mean over photon energy. The dip is the lowest clear local minimum from 390 to 750 nm, and its place is only rough.", "These are the figures of the magnetic order that is given, and can change much with that order. The plasma energy and colour can be far off if the moments are false.", "The lowest plasmon is taken as the first energy at which ε₁ rises through zero with an ε₂ under 2, or under 5 if that zero is sharp. The strongest peak of energy loss can lie far higher.", "The remaining notes are on the crystal's structure and ground state.", "r²SCAN puts the magnetic metals Cr, Fe and Co too low in energy beside many of their compounds, so one that has been made can seem unstable, most of all where that element is among its competing phases.", "r²SCAN can give a metal moments that are too large, or that the real one lacks, and can choose the wrong order."], "structure": {"cell": {"a": 6.168}, "sites": [["Mn", "4a", 0, 0, 0], ["Co", "4c", 0.25, 0.25, 0.25], ["Rh", "4d", 0.75, 0.75, 0.75], ["Sb", "4b", 0.5, 0.5, 0.5]], "relaxed_in": "r²SCAN", "starting_structure": "a calculated one from the Open Quantum Materials Database"}, "values": {"unscreened_plasma_energy_of_free_electrons_eV": 5.03, "lowest_plasmon_eV": 1.23, "interband_onset_eV": null, "width_of_clear_window_above_plasmon_eV": 0.0, "reflectance_percent": {"450 nm": 44, "550 nm": 51, "633 nm": 43, "650 nm": 41}, "permittivity_at_633_nm": {"ε1": 17, "ε2": 12}, "dip_in_reflectance": {"wavelength_nm": 430, "reflectance_percent": 42}, "interband_ε2": {"0.5 eV": 20, "0.75 eV": 5.0, "1 eV": 2.1, "1.25 eV": 2.8, "1.5 eV": 3.9, "2 eV": 12, "3 eV": 14, "5 eV": 8.2}, "colour_CIELAB": {"L*": 76, "a*": -8, "b*": 5, "C*": 9}, "sunlight_absorbed_by_an_opaque_piece_percent": 51, "daylight_through_a_10_nm_film_percent": 21, "absorption_of_a_small_sphere_in_water_um2_per_um3": {"400 to 700 nm": 10, "700 to 1350 nm": 9.8}, "mean_interband_ε2_from_800_to_2500_nm": 4.8}, "ground_state": {"method": "r²SCAN", "program": "dft", "energy_above_hull_meV_per_atom": 49, "magnetic_order": "ferromagnetic"}, "notes_on_the_results": {"notes": ["With the transitions between bands, the lowest plasmon lies at 1.23 eV, where the mean ε₁ rises through zero and ε₂, with the free electrons' part, is 4.1. With such a loss a zero counts only if its width is under a fifth of its energy, and this one's width is 0.22 eV, which depends on the assumed damping.", "Up to 8 eV, the mean ε₂ of the transitions between bands has local peaks of 23 at 2.3 eV, 17 at 3.2 eV and 9.4 at 6.2 eV. It is already over 1 at 0.3 eV, the lowest energy that is looked at, so no onset is given. It is over 1 at the plasmon, so no clear window, in which it would stay under 1, opens there.", "Between 0.5 and 5 eV, a small sphere of it in water absorbs with its most prominent peak at 1.15 eV, where its cross-section for each volume is 31 μm² per μm³ and ε is −3.3 + 4.0i. By 5 eV that cross-section has risen further, to 60. The sphere's plasmon needs ε₁ near −3.5 and a small ε₂."]}, "run_times": {"this_property": ["r²SCAN single point with independent-particle optics (4 atoms, 15×15×15 k-mesh, 70 bands, k·p interpolation between the k-points, spin-polarised): 1.7 min on 4 vCPUs (AMD EPYC)."]}}